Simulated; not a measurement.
{"film": "amorphous In–Ga–Zn oxide (In:Ga:Zn = 1:1:2)", "defect": "two H in an oxygen vacancy", "method": "Plane-wave PAW DFT in VASP 6.6.1, with the potentials In_d, Ga_d_GW, Zn, O and H, at 450 eV, in a periodic amorphous cell of about 72 metal atoms, made self-consistent at the one k-point (¼, ¼, ¼). Each run begins with a rough one in PBEsol, which in a charged cell gives a BRMIX warning, as it starts from neutral atoms. Every run is a single point at a structure that r²SCAN relaxed in our DFT code, in a cell that a learned potential had quenched. A defect's structure is a minimum from a search about one site. It needn't be the lowest there, nor its charge the stable one. The cell has one defect for about 100 O, and a uniform background cancels any charge. Its O are matched to the perfect film's by the least movement, which also names any vacant site, and a distance from the defect is from the nearest of that site and its H. r²SCAN and LAK are meta-GGAs, and HSE06 is a screened hybrid. A quadrupole coupling, as NMR sees it, is C_Q = eQV_zz/h, where V_zz is the largest principal value in size of the electric field gradient at the nucleus, with the atoms at rest and no spin. η is that tensor's asymmetry, from 0 to 1, and near 1 the sign of C_Q means little. Q is 2.85783 for ²H, −25.58 for ¹⁷O, 772 for ¹¹⁵In, 107 for ⁷¹Ga and 122 for ⁶⁷Zn, in mb (Pyykkö, Mol. Phys. 116, 1328, 2018), the last good to 8%. The cores are frozen, so their polarisation is left out. The atoms described are any H, any hydroxyl's O, the nearest metal to any H on metal and, where electrons are trapped, the nearby metal or pair of metals whose spheres gain most s electrons in r²SCAN. Beside an H, those must also match the metals that hold the electrons in our DFT code. If that leaves no O or no metal, the most changed one is added, which is that within 4 Å whose 1s level the defect moves most, up or down. In, Ga and Zn count as bonded to O within 2.65, 2.35 and 2.5 Å, and to H within 2.45, 2.2 and 2.25, and H to O within 1.3.", "film's_making": "The film is modelled by 8 cubic, periodic and stoichiometric cells of 162 atoms, with no surface and no hydrogen of their own. A learned potential cooled each from a melt, at 30 K/ps from 1,900 to 700 K, at no pressure. Most compositions were cooled more slowly, but those like this one then tend to crystallise. r²SCAN relaxed the cells to zero pressure, though a cube keeps a shear stress of about 1 GPa, and aged them: it put a vacancy (neutral, and +2) or a proton at each O, or a hydride beside each metal atom, relaxed, undid that and relaxed again, and kept any form that was over 0.04 eV lower with no O–O or metal–metal bond. A wider search can still find lower ones. A sputtered or ALD film isn't made so, and its structure may differ.", "known_errors": "Against PySCF's r²SCAN with all electrons in 11 small molecules, the gradients at In, Ga and Zn were on average 10 to 12% too small with the usual potentials, and 2 to 4% with semicore ones, which free the next s and p shells. With either they were about 4% too small at O, and 3% too large at H. In four cells of amorphous InGaZnO₄, semicore potentials raised In's by 10%, Ga's by 9% and Zn's by 4%. No value here is corrected for that. In five defects' cells with the usual potentials, a cutoff of 600 eV or four k-points moved an element's in r²SCAN by under 1% on average. No larger cell was tried, and no second code has repeated a film.", "lab_check": "Against seven measured couplings of Zn, Ga and O in crystalline oxides and hydroxides, r²SCAN's median miss was 20%, which misses our bar of 15%, LAK's 20% and HSE06's 18%. r²SCAN's were 20 to 26% too small at three Ga, 43% at the one Zn, and up to 17% too large at three O. With semicore potentials, which we tried afterwards, its median miss was 18%. We found none at In or H, or in a film.", "series": "Quadrupole couplings: pairs of H in oxygen vacancies in amorphous In–Ga–Zn oxide (In:Ga:Zn = 1:1:2)", "cell": {"name": "cell 3, site 109", "atoms_with_no_defect": "In18 Ga18 Zn36 O90", "side_Å": 12.61, "film's_density_g/cm³": 5.67}, "charge": "0", "hydrogen_is": "two H on metals", "metals_about_the_vacant_site_in_the_perfect_film": "In2Zn2", "atoms_within_4_Å_of_the_defect_or_described_below,_by_their_numbers_in_this_cell,_xyz_in_Å": "the vacant site: -0.27 0.53 -1.31; H 161: 0.00 0.00 0.00; H 162: -0.44 0.10 -2.10; Zn 50: 0.89 -0.89 -1.17; In 16: -2.00 0.16 -2.92; In 7: -0.54 1.58 0.58; O 116: 2.48 -0.71 -0.09; O 158: 1.79 -0.93 -2.95; O 143: -1.99 0.47 1.70; O 125: -0.79 0.35 -4.88; O 135: -1.92 2.40 -2.81; O 127: -1.97 -2.11 -3.03; O 157: 1.03 2.86 -0.27; O 74: 0.15 -2.68 -0.98; Zn 61: 1.28 0.26 -4.37; O 128: 0.80 1.61 2.22; Zn 63: 1.99 2.35 -1.88; O 124: 1.19 2.17 -3.62; In 14: 2.36 -0.28 1.93; O 110: 0.81 -1.53 2.57; Zn 65: -2.92 -0.87 0.63; Zn 60: -0.92 -0.83 2.94; O 147: -3.48 0.22 -1.07; Ga 22: -0.37 3.11 -3.57; O 153: -2.17 2.96 0.08; Ga 25: -1.58 -3.02 -1.43; Ga 29: 2.00 -2.73 -3.14; O 80: -2.82 -2.67 -0.11; O 101: -3.95 -0.20 -3.79; Zn 42: -3.88 1.98 -0.38", "nuclei": [{"nucleus": "²H of atom 161", "is": "an H on metal", "neighbours_(and_how_many_O_each_metal_has)": "Zn at 1.72 Å (3 O), In at 1.77 Å (4 O); nearest O at 2.58 and 2.66 Å; H at 2.15 Å", "C_Q_MHz": {"r²SCAN": 0.084, "LAK": 0.087, "HSE06": 0.086}, "η": {"r²SCAN": 0.08, "LAK": 0.08, "HSE06": 0.09}}, {"nucleus": "²H of atom 162", "is": "an H on metal", "neighbours_(and_how_many_O_each_metal_has)": "In at 1.76 Å (5 O), Zn at 1.90 Å (3 O); nearest O at 2.60 and 2.82 Å; H at 2.15 Å", "C_Q_MHz": {"r²SCAN": 0.069, "LAK": 0.072, "HSE06": 0.071}, "η": {"r²SCAN": 0.08, "LAK": 0.08, "HSE06": 0.09}}, {"nucleus": "¹⁷O of atom 157", "is": "the most changed O within 4 Å", "neighbours_(and_how_many_O_each_metal_has)": "Zn at 1.95 Å (4 O), In at 2.18 Å (6 O), In at 2.20 Å (4 O), In at 2.23 Å (5 O)", "from_the_defect_Å": 2.85, "in_the_perfect_film": "Zn at 2.01 Å (4 O), In at 2.15 Å (6 O), In at 2.17 Å (5 O), In at 2.19 Å (5 O)", "moved_from_there_Å": 0.01, "in_the_perfect_film_in_r²SCAN": {"C_Q_MHz": -1.46, "η": 0.68}, "C_Q_MHz": {"r²SCAN": 1.76, "LAK": 1.68, "HSE06": 1.79}, "η": {"r²SCAN": 0.42, "LAK": 0.36, "HSE06": 0.47}}, {"nucleus": "⁶⁷Zn of atom 50", "is": "the nearest metal to an H on metal", "neighbours": "O at 1.93, 1.94 and 1.99 Å; H at 1.72 and 1.90 Å; nearest metal Ga at 2.91 Å", "from_the_defect_Å": 1.72, "in_the_perfect_film": "O at 1.89, 1.92, 1.98 and 2.00 Å; nearest metal Zn at 2.84 Å", "moved_from_there_Å": 0.19, "in_the_perfect_film_in_r²SCAN": {"C_Q_MHz": 14.8, "η": 0.95}, "C_Q_MHz": {"r²SCAN": 15.0, "LAK": 15.0, "HSE06": 15.2}, "η": {"r²SCAN": 0.48, "LAK": 0.47, "HSE06": 0.49}}, {"nucleus": "¹¹⁵In of atom 16", "is": "the nearest metal to an H on metal", "neighbours": "O at 2.17, 2.24, 2.27, 2.31 and 2.37 Å; H at 1.76 Å; nearest metal In at 3.33 Å", "from_the_defect_Å": 1.76, "in_the_perfect_film": "O at 2.14, 2.15, 2.21, 2.30, 2.30 and 2.36 Å; nearest metal In at 3.35 Å", "moved_from_there_Å": 0.22, "in_the_perfect_film_in_r²SCAN": {"C_Q_MHz": -189, "η": 0.45}, "C_Q_MHz": {"r²SCAN": -346, "LAK": -345, "HSE06": -362}, "η": {"r²SCAN": 0.39, "LAK": 0.38, "HSE06": 0.38}}], "other_atoms_within_4_Å": {"columns": "the atom (and its neighbours), its distance from the defect in Å, C_Q in MHz in the perfect film in r²SCAN, the same here in r²SCAN, LAK and HSE06, and η here in r²SCAN", "rows": ["In 7 (4 O and 1 H, was 5 O) 1.77 180 137 137 144 0.56", "O 116 (In2Zn) 2.58 4.65 4.83 4.42 5.10 0.50", "O 158 (GaZn2) 2.60 4.16 3.51 -3.29 3.63 0.93", "O 143 (InZn3) 2.66 1.17 1.13 1.15 1.16 0.47", "O 125 (InGaZn2) 2.82 3.43 -3.13 -3.07 -3.24 0.63", "O 135 (InGaZn) 2.82 3.90 3.01 2.82 3.18 0.34", "O 127 (In2GaZn, was In2Ga) 2.84 3.29 -1.83 -1.74 -1.92 0.29", "O 74 (GaZn2) 2.86 5.12 5.14 4.77 5.30 0.52", "Zn 61 (5 O) 2.86 14.8 19.3 19.8 19.8 0.16", "O 128 (In4) 2.86 -1.90 -1.10 0.97 -1.24 0.91", "Zn 63 (4 O) 2.95 24.6 38.1 38.9 38.8 0.24", "O 124 (GaZn2) 3.05 -3.35 3.59 3.33 3.74 0.52", "In 14 (6 O) 3.06 299 333 331 350 0.34", "O 110 (InZn2) 3.10 4.51 4.60 4.24 4.81 0.16", "Zn 65 (4 O, was 5 O) 3.11 -26.0 -26.0 -26.5 -27.2 0.67", "Zn 60 (4 O) 3.19 -16.8 -16.0 -16.2 -16.7 0.76", "O 147 (In2Zn2) 3.21 -2.29 -2.32 -2.26 -2.43 0.45", "Ga 22 (4 O) 3.35 16.4 16.2 16.1 16.8 0.61", "O 153 (In2GaZn) 3.38 2.15 -2.20 -2.11 -2.29 0.91", "Ga 25 (4 O) 3.39 -8.8 -11.1 -11.3 -11.7 0.62", "Ga 29 (4 O) 3.88 19.8 21.2 21.4 22.0 0.35", "O 80 (Ga2Zn) 3.88 4.50 4.83 4.62 4.94 0.72", "O 101 (In3Ga) 3.90 -3.27 3.24 3.03 3.42 0.88", "Zn 42 (4 O) 4.00 -5.7 -7.0 -7.0 -7.2 0.36"]}, "run_times": ["r²SCAN ground state, with core levels and field gradients, in VASP, 2 runs (162 to 163 atoms): 491 to 1,027 s each on 16 vCPUs (Intel Xeon).", "LAK ground state, with core levels and field gradients, in VASP (163 atoms): 770 s on 16 vCPUs (AMD EPYC).", "HSE06 ground state, with core levels and field gradients, in VASP (163 atoms): 3,540 s on 16 vCPUs (AMD EPYC)."]}